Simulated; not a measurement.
{"formula": "Ca3Ge2As4", "space_group": "P2_1/c", "property": "point defect", "of": {"defect": "Sn on As's site", "site": ["As", "4e", 0.4857, 0.1954, 0.7684]}, "method": {"name": "r²SCAN supercell at one k-point, searched from several starting structures in PBEsol, corrected for its size, and set against HSE06's band edges", "program": "VASP 6.6.1, with our DFT code for the band edges and the permittivity, and pydefect 0.10.1 for the correction", "known_error": "Twenty-four acceptors' levels were 0.26 eV from measured ones on average, and mostly too deep; formation energies were 0.5 eV off for Schottky and Frenkel pairs, nearly all in halides, and a like calculation of neutral oxygen vacancies was 0.8 eV off."}, "notes": ["Only the nearest neighbours are listed, so longer bonds may be left out."], "structure": {"cell": {"a": 7.311, "b": 17.932, "c": 7.271, "beta": 111.66}, "sites": [["Ca", "4e", 0.2176, 0.1833, 0.0127], ["Ca", "4e", 0.2556, 0.0583, 0.5115], ["Ca", "4e", 0.2627, 0.5616, 0.5022], ["Ge", "4e", 0.2096, 0.6271, 0.0311], ["Ge", "4e", 0.3185, 0.7409, 0.9205], ["As", "4e", 0.0027, 0.5595, 0.7453], ["As", "4e", 0.03, 0.6862, 0.2238], ["As", "4e", 0.4857, 0.1954, 0.7684], ["As", "4e", 0.4946, 0.0659, 0.2526]], "relaxed_in": "r²SCAN", "starting_structure": "a measured one from the Crystallography Open Database"}, "values": {"host_band_gap_eV": 1.22, "stable_charges": [0, -1], "transition_levels": [{"charges": "0/-1", "above_valence_band_eV": 0.49, "below_conduction_band_eV": 0.73}], "formation_energy_with_fermi_level_at_valence_band_top_eV": {"+1": 1.24, "0": 1.11, "-1": 1.6}, "formation_energy_with_fermi_level_in_mid_gap_eV": 0.99, "growth_for_these_energies": {"favours_the_defect": "most", "chemical_potentials_from_elements_at_0_K_eV": {"Sn": 0.0, "As": -0.64}, "in_equilibrium_with": ["elemental Ge", "elemental Sn", "solid Ca₄GeAs₄ (structure by analogy)"]}, "unpaired_electrons": {"0": 1, "-1": 0}, "capture_of_a_carrier": {"charge_before": 0, "captures": "electron", "zero_phonon_line_eV": 0.73, "relaxation_energy_eV": 0.19, "mean_phonon_energy_meV": 24, "huang_rhys_factor": 8.1, "classical_barrier_to_nonradiative_capture_eV": 0.37, "emission_peak_if_radiative_eV": 0.54, "emission_width_at_300_K_eV": 0.24}}, "ground_state": {"method": "r²SCAN", "program": "our DFT code", "energy_above_hull_meV_per_atom": 0, "magnetic_order": "none"}, "notes_on_the_results": {"notes": ["Charges from +1 to −1 were calculated, in a supercell of 108 atoms whose images lie 12.1 Å apart. There, at one mean-value k-point, away from Γ, VASP relaxed ten defect structures with PBEsol, and then, with r²SCAN, the best at each charge that the defect held. A relaxation stops, often at its first step in the second functional, once it is predicted to gain under 4 meV more in the first or 8 meV in the second, and that gain is counted. One that runs out of steps may have up to 50 meV left. The size correction (after Kumagai and Oba) uses a static permittivity of 16.3 to 17.7 by axis. Of three sites it is on the one that is lowest at a charge of −1, by 0.07 and 0.59 eV in PBEsol. Its other charges were started only there, and on another site its levels may differ. Of the four sites that As has, only three were calculated.", "Aligned by the mean electrostatic potential, HSE06's valence-band top lies 0.16 eV below r²SCAN's, and its conduction-band bottom 0.14 eV above r²SCAN's, whose gap is 0.92 eV with the supercell's settings. Unless it is said below, a deep level stays put while those edges move, so its depth changes by that edge's shift.", "No positive state was found to be stable in the gap (though the crossing (+1/0) lies only 0.13 eV inside the valence band).", "At a charge of −1, it has 2 Ge at 2.60 Å and 4 Ca at 3.08 to 3.17 Å, where As had 2 Ge at 2.46 Å and 4 Ca at 3.06 to 3.17 Å. At a charge of 0, with one unpaired electron and 56% of the atoms' spin on one Sn, it has 2 Ge at 2.63 Å and 2 Ca at 3.17 Å, where As had 2 Ge at 2.46 Å and 2 Ca at 3.10 to 3.17 Å.", "At a charge of 0 the defect can capture an electron from the conduction-band bottom, which frees 0.73 eV. The atoms then move, by 2.0 amu^½ Å in mass-weighted distance, and give 0.19 eV to phonons, so the emission peaks at 0.54 eV. Of that relaxation, 0.05 eV is the correction for the cell's size, mostly for the ions' polarisation beyond it. The motion and its forces are only those within the cell. By the forces that set off that motion, the phonons' mean energy is 24 meV, and so the Huang–Rhys factor is 8.1. That makes the band 0.16 eV wide at half its height in the cold, and 0.24 eV at 300 K. The two states' parabolas cross 0.37 eV up, which is the classical barrier to capture without light. Any error in HSE06's gap passes into these energies. Stiff modes rule the phonons' mean energy, so the Huang–Rhys factor is a lower bound. In our tests in GaN, this method's emission peaks were 0.15 to 0.9 eV too low.", "The remaining notes are on the crystal's structure and ground state.", "At its size, the gap in r²SCAN is typically 20 to 40% too narrow, by our tests, and can be under half the real one."]}, "run_times": {"this_property": ["Our DFT code, r²SCAN single point (36 atoms, 12 k-points): 30 s on 4 vCPUs (AMD EPYC).", "Our DFT code, HSE06 single point with band energies (36 atoms, 10 k-points, bands at 2 k-points): 5.3 min on 32 vCPUs (Intel Xeon).", "Our DFT code, r²SCAN single point with band energies (36 atoms, 24 k-points, bands at 4 k-points): 18 s on 16 vCPUs (AMD EPYC).", "Our DFT code, r²SCAN DFPT Γ-point phonons, permittivity and Born charges with their ground state (36 atoms, 24 k-points, 50-point k-mesh for the density and further k-points of its own for the field's response): 17 min on 16 vCPUs (Intel Xeon).", "pydefect, finite-size charge corrections, 41 runs: 2 to 6 s each on 4 vCPUs, summing to 2.5 min.", "Its runs, timed or not, include those on the perfect crystal, and any on an element, but not those behind its hull of competing phases."]}}